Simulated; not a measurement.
{"formula": "BaSrSbI", "space_group": "R3m", "property": "spin–orbit splittings at the band edges", "method": {"name": "r²SCAN with spin–orbit coupling", "program": "dft", "known_error": "In our tests on 11 semiconductors with no atom heavier than tellurium, r²SCAN's split-off energies were typically 5% under the measured ones (in Carrier and Wei, arXiv:cond-mat/0403409), while its gaps are usually too narrow, and its spin splittings have had only one test against measurement (Sakano et al., arXiv:1205.3005)."}, "notes": ["The bands, and so the gap, were made self-consistent with spin–orbit coupling, with no atom moved.", "Coordinates of k are in the reciprocal axes of the conventional cell.", "The remaining notes are on the crystal's structure and ground state.", "The gap in r²SCAN+rVV10 is typically 20 to 30% too narrow, by our tests.", "With spin–orbit coupling a gap in r²SCAN+rVV10 is usually too narrow, so it needn't be nearer the real one than the gap without."], "values": {"r²SCAN_gap_without_the_coupling_eV": 1.5, "r²SCAN_gap_with_the_coupling_eV": 1.35, "valence_top_at": "zone-boundary point k = (0, 0, 1.5)", "conduction_bottom_at": "zone-boundary point k = (0, 0.5, 1)", "valence_spin_splitting_meV": 0, "valence_spin_splitting_coefficient_α_eV_Å": "under 0.05", "conduction_spin_splitting_meV": 0, "conduction_spin_splitting_coefficient_α_eV_Å": 0.12}, "structure": {"cell": {"a": 4.845, "c": 25.115}, "sites": [["Ba", "3a", 0, 0, 0], ["Sr", "3a", 0, 0, 0.1921], ["Sb", "3a", 0, 0, 0.5915], ["I", "3a", 0, 0, 0.7692]], "relaxed_in": "r²SCAN+rVV10", "starting_structure": "a calculated one from the Alexandria database"}, "ground_state": {"method": "r²SCAN+rVV10", "program": "dft", "energy_above_hull_meV_per_atom": 47, "magnetic_order": "none"}, "notes_on_the_results": {"notes": ["Without the coupling, neither edge is a threefold level that lies clear of the other bands, so no split-off energy is given.", "Spins at the valence edge: the band's two branches lie within 1 meV of each other. Near the zone-boundary point k = (0, 0, 1.5) they have no splitting that is linear in k, or one with a coefficient under 0.05 eV Å. The fit gives about 0.009, which is too small to be resolved here.", "Spins at the conduction edge: the band's two branches lie within 1 meV of each other. Near the zone-boundary point k = (0, 0.5, 1) they part by 2αk, with a linear coefficient α of 0.12 eV Å along [1 0 0] and next to nothing across it. The spins keep mostly to one axis, roughly along [1 3 1]. Their component along it makes up 96% of their squared length, with each direction of k weighted by its splitting squared. The points that are equivalent to it, or nearly, have other axes, and over them all the share is 44%. Rashba's pattern makes up 64% of the spins' squared length, with the same weights."]}, "run_times": {"this_property": ["r²SCAN single point, 2 runs (4 atoms): 10 s (64 k-points) and 14 s (256 k-points) on 4 vCPUs (Intel Xeon).", "r²SCAN single point with band energies, 2 runs (4 atoms, 64 k-points): 13 s (bands at 33 k-points) and 17 s (bands at 56 k-points) on 4 vCPUs (Intel Xeon).", "r²SCAN+SOC single point with band energies (4 atoms, 64 k-points, with a search for the band edges over many further k-points): 31 s on 16 vCPUs (Intel Xeon).", "Together these used 12 vCPU-minutes."]}}